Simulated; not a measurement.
{"material": "amorphous SiO₂/largely crystalline HfO₂ with an oxide layer of 50% Be and 50% Mg, at 10.9×10¹⁴ cations/cm²", "family": "thinner and thicker dipole layers between amorphous silica and largely crystalline hafnia", "design": {"dopant": "Be", "codopant": "Mg", "share": 50, "cations": 12}, "added_cations_1e14_per_cm2": {"Be": 5.44, "Mg": 5.44}, "method": "Learned potentials made this structure. NEP89 quenched the two films, and PET-MAD relaxed them, and then, with every mass set to 25 u, melted the middle of the stack at 5000 K, held it at 3200 K for 4.5 ps, cooled it to 1400 K in 9 ps and then to 100 K, and relaxed it. r²SCAN at 500 eV (PAW, Γ point, dipole correction) then relaxed it for up to 12 steps, towards 0.12 eV/Å. Atoms tagged 0 stayed where the potentials put them, and those tagged 2 moved as one body. The undoped stacks' and crystalline oxides' values were calculated beforehand in the DFT code, with the same PAW files. A threshold shift is the vacuum step of a blank, which is the same stack with a layer of HfO₂, less this stack's. The blank's layer has as many cations as this one. What HSE06 adds to the blank is taken from a blank with eight. No cell was tested for whether bonds still join the silica to the hafnia.", "check_against_measurements": "At this dose the method failed its check. With La, Al and Y, mean shifts from the blank were 0.37 V off, where predicting no shift gives 0.29, though the three came out in the measured order. From the stack with no layer, which wasn't the check's zero, they were 0.20 V off. The measured values were interpolated or scaled from other doses, and the other elements and quantities are unchecked at this one. No measured shift was compared for Be. Measured with Mg alone, in other stacks: −0.2 V (Ritzenthaler et al., ICICDT 2015) and −0.5 V (Sato et al., VLSI Symposium 2008), both at unknown doses.", "limits": "There is no silicon channel, gate metal or fixed charge, and the layer was put at the interface by hand. The potentials have no explicit long-range electrostatics. PET-MAD's energies favour large dipoles more than r²SCAN's do, so it probably exaggerates differences between layers. The slab's free faces can set its gap. The melt's height is fixed by an assumed volume for each oxide, which the added thickness mostly repeats.", "note": "This is one small glass. Its step scatters from glass to glass by 0.6 to 1.2 V, depending on the layer, so only the mean of many is a prediction. A state's shares are as the DFT code divides it among the atoms, and another division would give other shares.", "zero_of_the_shifts": "The blank only adds HfO₂ to HfO₂, which should shift nothing, yet its vacuum step lies 0.41 ± 0.05 V from that of the stack with no layer, for an unknown cause. So the zero of these shifts is unsure by about that much, and those from the blank were mostly more negative than the measured ones. This layer's mean shift is negative from the blank and positive from the stack with no layer, so the calculation doesn't show which way it moves a threshold.", "threshold_shift_of_all_cells_V": {"mean": -0.399, "standard_error": 0.084, "cells": 128, "mean_from_the_stack_with_no_layer": 0.011}, "r2SCAN": {"vacuum_step_hafnia_less_silica_eV": -0.278, "slab_gap_eV": 4.257, "highest_filled_state_shares": {"O": 0.95, "Si": 0.0, "Hf": 0.05, "Be": 0.0, "Mg": 0.0}, "lowest_empty_state_shares": {"O": 0.49, "Si": 0.03, "Hf": 0.43, "Be": 0.03, "Mg": 0.03}, "threshold_shift_V": -1.47, "largest_force_left_eV_per_angstrom": 0.066, "dopants": {"Be": {"effective_coordination_number": 3.35, "oxygen_bond_angstrom": 1.593, "share_of_its_oxygens_on_Si": 0.53, "share_of_its_oxygens_on_Hf": 0.47}, "Mg": {"effective_coordination_number": 4.59, "oxygen_bond_angstrom": 2.039, "share_of_its_oxygens_on_Si": 0.38, "share_of_its_oxygens_on_Hf": 0.77}}, "Si_O_Si_bridges": 39, "oxygens_on_one_Si": 17, "O_O_bonds": 0}, "structure_from_the_learned_potentials": {"cell_angstrom": [10.5, 10.5, 29.0], "elements": "O Si O O O Si Si Si Si O O Si O O O O Si O O O O O O Si O Si O O O O O Si O O O O Si O O Si O O Si O Si Si O O O Si Si Si Si O Si Si O Si O O O Si Si O O O O O O O O O O Hf O O O Hf Hf Hf O O O Hf O O O O Hf Hf Hf Hf O Hf Hf O O O O O Hf Hf O O O Hf Hf Hf O O O O O O O Hf O O O O O O O Hf O O Hf Hf Hf O O Hf O O O O Hf O O O O O O Hf O O Be Mg Mg Be Mg O Mg Be O Be O O O O O Be Mg O Mg O Be O", "tags": "100111011111110000011000110101110111101010111000010100011101000001110001222211122121211111112122112221212221222211121112211212122111221122112212111111111111111111111111", "positions_angstrom": [[3.237, 1.378, 12.342], [4.524, 10.298, 6.151], [1.972, 4.996, 6.697], [3.186, 0.224, 9.916], [1.734, 2.448, 10.643], [0.583, 3.18, 11.5], [3.104, 3.962, 7.267], [9.698, 5.571, 11.604], [5.422, 8.926, 11.88], [9.486, 6.848, 10.686], [9.821, 5.755, 13.168], [0.576, 9.287, 12.227], [0.304, 3.036, 13.044], [5.747, 5.031, 13.288], [4.598, 0.019, 7.789], [3.506, 0.895, 5.488], [0.924, 6.164, 7.162], [7.426, 4.479, 6.544], [9.435, 8.549, 8.861], [0.462, 4.72, 11.006], [6.713, 9.487, 12.694], [1.912, 10.171, 7.092], [0.801, 6.593, 8.731], [9.848, 1.529, 6.495], [1.975, 6.536, 19.719], [7.322, 3.344, 16.068], [3.828, 8.836, 5.927], [5.9, 1.678, 12.995], [4.62, 3.964, 6.6], [9.646, 2.517, 10.668], [4.649, 5.112, 10.927], [10.496, 7.643, 9.721], [3.237, 8.404, 8.445], [4.318, 2.612, 10.171], [5.897, 2.658, 15.665], [2.08, 5.382, 15.928], [3.142, 1.63, 10.731], [7.57, 10.186, 7.744], [7.673, 4.342, 14.833], [2.565, 8.672, 6.971], [0.907, 8.512, 10.786], [9.697, 3.078, 6.902], [4.699, 5.888, 12.363], [4.241, 9.52, 12.806], [3.166, 0.084, 13.326], [2.15, 1.126, 6.37], [9.974, 0.565, 7.808], [9.91, 5.659, 6.778], [6.497, 2.114, 7.131], [4.631, 4.138, 9.659], [7.138, 0.727, 6.56], [9.197, 0.975, 11.283], [8.919, 4.444, 7.25], [8.658, 4.427, 8.868], [4.135, 9.626, 9.074], [8.287, 3.612, 10.225], [5.212, 9.203, 10.246], [3.04, 4.103, 16.376], [6.092, 4.233, 8.746], [1.801, 9.74, 13.18], [2.488, 2.455, 7.266], [8.942, 10.105, 8.626], [6.124, 3.7, 7.203], [1.508, 7.546, 6.488], [8.492, 1.073, 5.716], [5.361, 7.324, 12.058], [8.544, 0.195, 10.058], [7.078, 2.637, 10.515], [3.309, 4.565, 8.732], [6.03, 0.002, 5.615], [0.724, 1.404, 5.638], [8.345, 4.671, 11.432], [3.671, 2.715, 21.695], [5.421, 3.832, 21.976], [0.174, 5.242, 21.494], [5.414, 5.202, 23.445], [7.221, 6.78, 17.737], [7.158, 0.21, 19.347], [7.193, 5.363, 19.325], [7.174, 1.248, 23.085], [7.172, 10.492, 21.503], [8.762, 9.27, 19.912], [1.92, 10.452, 23.457], [2.019, 0.816, 16.68], [7.168, 7.966, 21.686], [6.716, 1.1, 17.471], [0.161, 0.594, 16.128], [0.368, 6.694, 17.754], [8.709, 0.294, 16.528], [3.683, 0.272, 19.325], [0.229, 5.38, 19.439], [5.38, 0.597, 16.053], [3.659, 5.242, 21.494], [9.411, 7.228, 14.611], [8.925, 3.83, 21.979], [8.918, 5.205, 23.446], [1.981, 3.964, 19.727], [5.456, 4.124, 19.82], [8.926, 10.453, 23.456], [5.422, 10.453, 23.459], [5.419, 9.083, 21.986], [3.794, 5.525, 19.372], [3.668, 10.491, 21.502], [1.657, 1.366, 18.74], [0.174, 2.715, 21.696], [3.665, 6.494, 23.079], [1.922, 3.833, 21.982], [9.002, 8.026, 18.214], [0.173, 10.493, 21.498], [0.167, 7.967, 21.689], [5.425, 2.395, 23.505], [1.914, 7.646, 23.509], [5.405, 1.321, 19.728], [4.037, 4.35, 17.627], [3.65, 3.96, 14.875], [3.673, 1.246, 23.085], [5.424, 9.049, 16.133], [8.979, 1.071, 18.606], [8.891, 4.021, 19.839], [1.924, 2.395, 23.513], [5.419, 7.643, 23.507], [8.979, 6.513, 19.567], [0.16, 9.195, 18.122], [7.166, 6.496, 23.075], [0.248, 4.081, 17.866], [7.164, 5.241, 21.49], [5.594, 7.981, 17.948], [8.919, 9.083, 21.982], [0.173, 1.244, 23.086], [4.12, 1.318, 17.488], [2.891, 9.695, 17.54], [1.882, 8.085, 18.361], [7.175, 2.716, 21.692], [8.915, 7.645, 23.506], [7.459, 9.344, 17.842], [7.468, 6.951, 14.319], [1.917, 9.083, 21.983], [3.667, 7.966, 21.695], [5.292, 9.339, 19.466], [2.103, 2.866, 16.802], [1.918, 5.203, 23.456], [8.923, 2.396, 23.512], [2.123, 9.352, 19.917], [0.167, 6.497, 23.079], [10.086, 8.476, 13.18], [8.679, 2.428, 16.137], [2.89, 5.276, 14.437], [5.178, 3.211, 13.914], [0.106, 0.126, 19.491], [6.962, 5.519, 14.107], [9.076, 2.997, 18.146], [5.524, 6.603, 19.582], [5.395, 2.78, 18.319], [6.989, 0.492, 13.342], [9.992, 5.601, 15.619], [1.543, 3.012, 18.475], [7.197, 3.921, 17.628], [8.985, 8.674, 15.982], [3.398, 0.578, 14.894], [3.301, 5.958, 13.165], [7.237, 0.195, 14.955], [6.862, 2.021, 11.887], [6.788, 8.735, 14.675], [0.025, 0.25, 11.742], [9.706, 4.075, 14.351], [8.158, 1.246, 12.454], [0.552, 5.444, 16.698], [3.718, 7.132, 17.906]]}, "structure_after_r2SCAN": {"cell_angstrom": [10.5, 10.5, 29.0], "elements": "O Si O O O Si Si Si Si O O Si O O O O Si O O O O O O Si O Si O O O O O Si O O O O Si O O Si O O Si O Si Si O O O Si Si Si Si O Si Si O Si O O O Si Si O O O O O O O O O O Hf O O O Hf Hf Hf O O O Hf O O O O Hf Hf Hf Hf O Hf Hf O O O O O Hf Hf O O O Hf Hf Hf O O O O O O O Hf O O O O O O O Hf O O Hf Hf Hf O O Hf O O O O Hf O O O O O O Hf O O Be Mg Mg Be Mg O Mg Be O Be O O O O O Be Mg O Mg O Be O", "tags": "100111011111110000011000110101110111101010111000010100011101000001110001222211122121211111112122112221212221222211121112211212122111221122112212111111111111111111111111", "positions_angstrom": [[3.318, 1.387, 12.254], [4.524, 10.298, 6.151], [1.972, 4.996, 6.697], [3.206, 0.176, 9.92], [1.825, 2.398, 10.43], [0.701, 3.139, 11.29], [3.104, 3.962, 7.267], [9.87, 5.511, 11.494], [5.609, 8.883, 11.707], [9.528, 6.819, 10.662], [10.229, 5.647, 13.018], [0.726, 9.25, 12.135], [0.503, 2.944, 12.832], [5.913, 4.98, 13.121], [4.598, 0.019, 7.789], [3.506, 0.895, 5.488], [0.924, 6.164, 7.162], [7.426, 4.479, 6.544], [9.435, 8.549, 8.861], [0.55, 4.656, 10.752], [6.94, 9.428, 12.45], [1.912, 10.171, 7.092], [0.801, 6.593, 8.731], [9.848, 1.529, 6.495], [2.382, 6.353, 19.389], [7.614, 3.206, 15.77], [3.828, 8.836, 5.927], [6.017, 1.508, 12.844], [4.62, 3.964, 6.6], [9.74, 2.467, 10.53], [4.659, 5.093, 10.876], [10.51, 7.648, 9.696], [3.237, 8.404, 8.445], [4.396, 2.578, 10.084], [6.171, 2.527, 15.428], [2.341, 5.22, 15.727], [3.219, 1.615, 10.652], [7.57, 10.186, 7.744], [7.906, 4.203, 14.517], [2.565, 8.672, 6.971], [0.999, 8.489, 10.686], [9.697, 3.078, 6.902], [4.849, 5.89, 12.276], [4.438, 9.509, 12.61], [3.353, 0.037, 13.164], [2.15, 1.126, 6.37], [9.974, 0.565, 7.808], [9.91, 5.659, 6.778], [6.497, 2.114, 7.131], [4.646, 4.127, 9.622], [7.138, 0.727, 6.56], [9.341, 0.953, 11.226], [8.919, 4.444, 7.25], [8.658, 4.427, 8.868], [4.135, 9.626, 9.074], [8.373, 3.579, 10.213], [5.319, 9.178, 10.103], [3.326, 3.93, 16.109], [6.092, 4.233, 8.746], [2.0, 9.672, 13.026], [2.488, 2.455, 7.266], [8.942, 10.105, 8.626], [6.124, 3.7, 7.203], [1.508, 7.546, 6.488], [8.492, 1.073, 5.716], [5.563, 7.286, 11.909], [8.577, 0.175, 10.066], [7.148, 2.625, 10.457], [3.309, 4.565, 8.732], [6.03, 0.002, 5.615], [0.724, 1.404, 5.638], [8.507, 4.599, 11.449], [4.096, 2.516, 21.364], [5.846, 3.632, 21.645], [0.599, 5.043, 21.163], [5.839, 5.003, 23.114], [7.645, 6.618, 17.419], [7.532, 0.059, 19.045], [7.604, 5.195, 19.008], [7.598, 1.05, 22.755], [7.596, 10.293, 21.173], [9.211, 9.128, 19.583], [2.344, 10.253, 23.127], [2.292, 0.615, 16.455], [7.593, 7.767, 21.356], [7.056, 0.94, 17.172], [0.462, 0.486, 15.785], [0.726, 6.554, 17.464], [9.038, 0.145, 16.229], [4.094, 0.08, 19.034], [0.62, 5.221, 19.134], [5.67, 0.441, 15.805], [4.084, 5.043, 21.164], [9.679, 7.038, 14.449], [9.349, 3.631, 21.648], [9.342, 5.006, 23.115], [2.383, 3.775, 19.401], [5.857, 3.952, 19.49], [9.351, 10.254, 23.125], [5.846, 10.254, 23.128], [5.843, 8.884, 21.655], [4.203, 5.361, 19.052], [4.093, 10.292, 21.171], [1.983, 1.188, 18.469], [0.598, 2.516, 21.366], [4.089, 6.294, 22.749], [2.346, 3.634, 21.652], [9.415, 7.88, 17.932], [0.597, 10.294, 21.167], [0.592, 7.768, 21.359], [5.85, 2.196, 23.174], [2.338, 7.447, 23.178], [5.808, 1.154, 19.449], [4.382, 4.191, 17.302], [3.851, 3.842, 14.574], [4.097, 1.047, 22.755], [5.772, 8.897, 15.854], [9.341, 0.92, 18.257], [9.294, 3.843, 19.506], [2.348, 2.196, 23.182], [5.844, 7.444, 23.177], [9.375, 6.356, 19.281], [0.595, 9.067, 17.766], [7.591, 6.297, 22.744], [0.617, 3.929, 17.561], [7.588, 5.042, 21.159], [6.017, 7.811, 17.647], [9.344, 8.884, 21.651], [0.598, 1.045, 22.755], [4.458, 1.169, 17.253], [3.294, 9.524, 17.222], [2.298, 7.906, 18.035], [7.6, 2.517, 21.361], [9.339, 7.446, 23.176], [7.826, 9.181, 17.563], [7.759, 6.809, 14.044], [2.342, 8.884, 21.652], [4.091, 7.767, 21.365], [5.7, 9.171, 19.159], [2.436, 2.669, 16.532], [2.342, 5.004, 23.125], [9.347, 2.197, 23.182], [2.558, 9.148, 19.592], [0.592, 6.298, 22.748], [10.257, 8.411, 13.068], [8.994, 2.318, 15.776], [3.09, 5.201, 14.268], [5.404, 3.12, 13.713], [0.458, -0.044, 19.178], [7.207, 5.397, 13.835], [9.45, 2.847, 17.802], [5.943, 6.436, 19.262], [5.756, 2.609, 18.019], [7.189, 0.393, 13.168], [10.203, 5.397, 15.462], [1.921, 2.822, 18.194], [7.556, 3.77, 17.323], [9.328, 8.531, 15.746], [3.657, 0.472, 14.715], [3.48, 6.045, 13.101], [7.532, 0.049, 14.701], [6.982, 1.927, 11.78], [7.106, 8.601, 14.387], [0.165, 0.215, 11.653], [9.94, 3.871, 14.201], [8.324, 1.282, 12.394], [0.84, 5.258, 16.461], [4.137, 6.964, 17.59]]}, "run_times": ["melt and quench of 2 cells with the learned potential PET-MAD, 64 runs (168 atoms): 2,767 to 6,503 s each on 4 vCPUs (AMD EPYC, Intel Xeon).", "r²SCAN relaxation, 128 runs (168 atoms): 121 to 727 s each on 16 vCPUs (AMD EPYC, Intel Xeon).", "HSE06 single point, 4 runs (168 atoms): 395 to 955 s each on 16 vCPUs (AMD EPYC, Intel Xeon)."]}